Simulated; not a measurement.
{"formula": "MnGaSe3", "space_group": "Pnma", "property": "surface energy and work function", "of": {"face": "(1 0 2)", "termination": "Se, with Se at 0.93 Å beneath it as cut"}, "method": {"name": "r²SCAN on a slab", "program": "dft", "known_error": "In our r²SCAN tests on four faces of Fe and Ni, work functions were 0.25 to 1.0 eV too low, and Fe's mean surface energy matched measurement; other magnets' are untested."}, "notes": ["The slab was started in the crystal's magnetic order, and no other was tried at the face.", "The surface stress is rough: in our test on one face of a metal, it went from 0.8 to 1.9 N/m with the mesh and the thickness.", "The moments are sizes, for each element's outermost atoms, however deep those lie. Each is within a sphere whose radius is about 0.4 of its atom's shortest bond, so a change in that bond at the face changes the value by that alone.", "The cut isn't flat, but goes round some atoms.", "The cut breaks 2.2 Ga–Se (2.41 Å) and 2.2 Mn–Se (2.68 Å) bonds per nm², for the two new faces together.", "The slab is bare and stoichiometric. A learned potential (PET-OMat) chose its cut and starting positions, from which r²SCAN relaxed it, with its middle held. A reconstruction may have been missed, and no other thickness was tried.", "The remaining notes are on the crystal's structure and ground state.", "Without a U, r²SCAN can turn an insulating sulfide or selenide with moments into a metal, as r²SCAN did GaV₄S₈ in our tests, though most such metals had no gap in HSE06 either.", "r²SCAN can give a metal moments that are too large, or that the real one lacks, and can choose the wrong order."], "caution": "Some of these results are doubtful; see the notes after them.", "values": {"surface_energy_J_per_m2": 0.22, "work_function_eV": 5.29, "tensile_surface_stress_averaged_over_directions_N_per_m": 0.6, "outer_atoms_move_out_from_slab_middle_A": {"Se": -0.11}, "moment_within_spheres_of_topmost_atoms_μB": {"Mn": 3.91}, "their_moment_within_spheres_in_the_crystal_μB": {"Mn": 3.97}}, "structure": {"cell": {"a": 10.277, "b": 3.768, "c": 12.683}, "sites": [["Mn", "4c", 0.0983, 0.25, 0.1166], ["Ga", "4c", 0.2687, 0.25, 0.7976], ["Se", "4c", 0.0766, 0.25, 0.9063], ["Se", "4c", 0.0875, 0.25, 0.3247], ["Se", "4c", 0.2318, 0.25, 0.6102]], "relaxed_in": "r²SCAN", "starting_structure": "a calculated one from the Alexandria database", "slab": {"atoms": 40, "thickness_A": 10.8, "surface_cell": {"a": 3.77, "b": 24.15, "gamma": 90.0}}}, "ground_state": {"method": "r²SCAN", "program": "dft", "energy_above_hull_meV_per_atom": 32, "magnetic_order": "ferromagnetic", "kind_of_order_is_decided_in_this_method": false}, "notes_on_the_results": {"notes": ["Relaxing moves Se atoms by up to 1.6 Å, so the values are of a face that has rearranged, and may no longer end as it was cut.", "The atoms of so soft a crystal can stay where the learned potential left them, with forces under the limit, so the outer atoms' moves are unsure.", "Another cut of this face, which the learned potential puts about as low or lower, wasn't calculated to the end or failed a check.", "The remaining notes are on the crystal's structure and ground state.", "Started from a learned potential's guess instead, DFT relaxes the crystal into another form, with space group Pnma and 25.40 Å³ per atom, which is 4 meV per atom lower."]}, "run_times": {"this_property": ["The learned potential PET-OMat, first guess at the structure, which DFT may not use (20 atoms): 9 s on 4 vCPUs (AMD EPYC).", "The learned potential PET-OMat, screening and relaxations of candidate slabs, 3 runs (at most 96 atoms): from 62 s (1 face) to 4.2 min (13 faces) on 16 vCPUs, summing to 7.2 min.", "r²SCAN relaxation in a fixed cell, 5 runs (spin-polarised, cell with vacuum): from 69 s (40 atoms, 30 k-points, 7 steps) to 3.0 min (40 atoms, 20 k-points, 8 steps) on 16 vCPUs, summing to 11 min.", "r²SCAN single point, 8 runs (spin-polarised): from 41 s (20 atoms, 525 k-points) to 2.6 min (40 atoms, 75 k-points, cell with vacuum) on 16 vCPUs, summing to 12 min.", "Together these used 8.2 vCPU-hours.", "These runs were for 5 cuts of its faces together."]}}